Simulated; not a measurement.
{"formula": "La6Ir3Sn", "space_group": "P2_1/m", "property": "orbital make-up of the electronic states", "method": {"name": "r²SCAN, with Löwdin's projections of the states", "program": "our DFT code", "known_error": "In our tests on 61 crystals, our DFT code and VASP agreed within 0.05 eV on a centre and 1 point on a share nine times in ten, but another choice of orbitals often changes a share by 10 to 60% of itself, and typically moves a centre by 0.1 eV, or by 0.3 for an early metal's d and 0.7 for a metal's p."}, "notes": ["Our DFT code projects the states on free atoms' orbitals, made orthogonal by Löwdin's method, and our own script averages over energy, so counts and shares are approximate.", "A shell's centre is the mean energy of the middle 80% of its filled states, over all its element's atoms, and its marks are the means around their 10% and 90% points. Its count includes its share of the bonds, so a formally empty shell has one too.", "Energies are from the Fermi level, and states are counted down to −12 eV, or −17 for La 5d, Sn 5s and Sn 5p. A shell may have gaps between its marks, so its centre is a mean and needn't be a level. Weight in a distant band can pull a mark far out, and the centre too.", "Densities of states are of both spins, and are converged to about 5%, except beside narrow peaks and in dips. Those at the Fermi level are averaged over about 0.1 eV, so beside a steep edge they take in its tail.", "The rest of the states lies in shells that aren't named, such as most elements' outer s, or in no orbital, as between the atoms. Most metals' empty p shells aren't projected on, so their neighbours' counts and shares take in part of that weight.", "The d shell of La is wide enough to take in part of the neighbours' states, so its weight in the filled states and at the Fermi level can be too high.", "The f shell of La is empty in the free atom, so its count is mixed in from other states, and its weight in the filled states and at the Fermi level depends much on the projection.", "These states are calculated without spin–orbit coupling, which would split Ir 5d and Sn 5p."], "values": {"filled_shells": {"La 5d": {"electrons_per_atom": 2.1, "centre_eV": -2.2, "lower_mark_eV": -3.8, "upper_mark_eV": -0.3}, "La 4f": {"electrons_per_atom": 0.2, "centre_eV": -2.11, "lower_mark_eV": -3.2, "upper_mark_eV": -0.4}, "Ir 5d": {"electrons_per_atom": 8.0, "centre_eV": -2.66, "lower_mark_eV": -3.3, "upper_mark_eV": -2.1}, "Sn 5s": {"electrons_per_atom": 1.4, "centre_eV": -6.86, "lower_mark_eV": -7.1, "upper_mark_eV": -5.7}, "Sn 5p": {"electrons_per_atom": 3.0, "centre_eV": -1.35, "lower_mark_eV": -2.7, "upper_mark_eV": -0.4}}, "states_at_the_fermi_level_per_eV_per_atom": 0.69, "mean_states_per_eV_per_atom_in_ranges_from_the_fermi_level": {"−1.5 to 0 eV": 0.58, "−0.3 to 0 eV": 0.56, "0 to 0.3 eV": 0.7, "0 to 1.5 eV": 1.09}, "shares_at_the_fermi_level_percent": {"La 5d": 64, "Sn 5p": 6, "La 4f": 6, "Ir 5d": 5, "the rest": 19}, "states_at_the_fermi_level_per_eV_per_atom_of_its_element": {"La 5d": 0.74, "La 4f": 0.067, "Ir 5d": 0.11, "Sn 5s": 0.013, "Sn 5p": 0.42}}, "structure": {"cell": {"a": 11.89, "b": 4.361, "c": 12.377, "beta": 107.76}, "sites": [["La", "2e", 0.0347, 0.25, 0.3964], ["La", "2e", 0.1046, 0.25, 0.9451], ["La", "2e", 0.3635, 0.25, 0.5397], ["La", "2e", 0.5797, 0.25, 0.9134], ["La", "2e", 0.7136, 0.25, 0.2344], ["La", "2e", 0.7872, 0.25, 0.7386], ["Ir", "2e", 0.0438, 0.25, 0.1654], ["Ir", "2e", 0.3413, 0.25, 0.9154], ["Ir", "2e", 0.8166, 0.25, 0.5018], ["Sn", "2e", 0.4469, 0.25, 0.3023]], "relaxed_in": "r²SCAN", "starting_structure": "a calculated one from the Alexandria database"}, "ground_state": {"method": "r²SCAN", "program": "our DFT code", "energy_above_hull_meV_per_atom": 19, "magnetic_order": "none"}, "notes_on_the_results": {"notes": ["Within 1.5 eV of the Fermi level the density of states, per eV and atom and averaged over about 0.1 eV, is highest (1.44) at the upper end of that range. Within 1.5 eV of the Fermi level it is lowest (0.34) at −0.90 eV."]}, "run_times": {"this_property": ["Our DFT code, r²SCAN single point with density of states (20 atoms, 96 k-points, 540-point k-mesh for the density of states): 1.8 min on 16 vCPUs (AMD EPYC)."]}}